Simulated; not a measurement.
{"formula": "Y6BiSe3S2", "space_group": "C2/m", "property": "Bader charges", "method": {"name": "r²SCAN, with Bader's analysis of the density", "program": "our DFT code", "known_error": "In our tests on over 100 crystals, our DFT code's and VASP's mean charges of an element differed by 0.01 e in the median, and by about 0.3 e at most, in perchlorates, where our DFT code's match a calculation with all the electrons."}, "notes": ["Sites are numbered by element in the order of the structure's list, and are given only where an element's atoms differ by 0.05 e or more.", "A Bader charge is not an oxidation state: in a salt it's usually smaller, and in an alloy it also counts how the atoms share the space.", "Our own script averages the atoms' charges, and gives any maximum of the density on a bond between two like atoms of a non-metal or metalloid to those atoms.", "Electrons between the atoms, as in an electride, count as an atom's unless the density has a maximum there.", "The values leave out spin–orbit coupling."], "structure": {"cell": {"a": 17.842, "b": 4.089, "c": 8.217, "beta": 103.47}, "sites": [["Y", "4i", 0.1733, 0, 0.5728], ["Y", "4i", 0.1745, 0, 0.111], ["Y", "4i", 0.49, 0, 0.7291], ["Bi", "2a", 0, 0, 0], ["Se", "2c", 0, 0, 0.5], ["Se", "4i", 0.3378, 0, 0.1668], ["S", "4i", 0.3314, 0, 0.6614]], "relaxed_in": "r²SCAN", "starting_structure": "a calculated one from the Alexandria database"}, "values": {"mean_charges_e": {"Y": 1.69, "Bi": -1.74, "Se": -1.59, "S": -1.83}, "charges_of_unlike_sites_e": {"Se1": -1.63, "Se2": -1.57}, "mean_basin_volumes_Å3": {"Y": 16.3, "Bi": 39.1, "Se": 32.6, "S": 28.5}}, "ground_state": {"method": "r²SCAN", "program": "our DFT code", "energy_above_hull_meV_per_atom": 55, "magnetic_order": "none"}, "run_times": {"this_property": ["Our DFT code, r²SCAN single point with Bader charges (12 atoms, 288 k-points): 16 s on 16 vCPUs (AMD EPYC)."]}}